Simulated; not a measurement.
{"formula": "Cs3Eu4Cl12", "space_group": "Im-3", "property": "Bader charges", "method": {"name": "r²SCAN+rVV10, with Bader's analysis of the density", "program": "our DFT code", "known_error": "In our tests on over 100 crystals, our DFT code's and VASP's mean charges of an element differed by 0.01 e in the median, and by about 0.3 e at most, in perchlorates, where our DFT code's match a calculation with all the electrons."}, "notes": ["A Bader charge is not an oxidation state: in a salt it's usually smaller, and in an alloy it also counts how the atoms share the space.", "Our own script averages the atoms' charges, and gives any maximum of the density on a bond between two like atoms of a non-metal or metalloid to those atoms.", "Electrons between the atoms, as in an electride, count as an atom's unless the density has a maximum there.", "The remaining notes are on the crystal's structure and ground state.", "r²SCAN puts Eu's filled 4f levels too high, which narrows the gap of a compound of divalent Eu or closes it, and its volume can be 5% too small.", "Going by its formulas, the lowest mixture of competing phases holds more trivalent Eu than the crystal does. r²SCAN binds that ion too weakly, and so puts the crystal too low against that mixture, by up to about 30 meV per atom.", "Without a U, r²SCAN+rVV10 can turn an insulating oxide or halide with moments into a metal."], "caution": "The crystal's structure or ground state is in some doubt; see the notes after the results.", "structure": {"cell": {"a": 11.059}, "sites": [["Cs", "6b", 0, 0.5, 0.5], ["Eu", "8c", 0.25, 0.25, 0.25], ["Cl", "24g", 0, 0.2378, 0.2804]], "relaxed_in": "r²SCAN+rVV10", "starting_structure": "a guess, made by putting other elements into another crystal's structure, and relaxing or resizing it with learned potentials"}, "values": {"mean_charges_e": {"Cs": 0.89, "Eu": 1.73, "Cl": -0.8}, "mean_basin_volumes_Å3": {"Cs": 39.9, "Eu": 19.2, "Cl": 35.6}}, "ground_state": {"method": "r²SCAN+rVV10", "program": "our DFT code", "energy_above_hull_meV_per_atom": 9, "magnetic_order": "ferromagnetic", "kind_of_order_is_decided_in_this_method": false}, "notes_on_the_results": {"notes": ["The basins leave out 8% of the cell, where the density is under 0.001 electrons per bohr³.", "The remaining notes are on the crystal's structure and ground state.", "The magnetic order is undecided, since the lowest states are too close to rank with confidence.", "r²SCAN+rVV10 can choose the wrong magnetic order in a metal."]}, "run_times": {"this_property": ["Our DFT code, r²SCAN+rVV10 single point with Bader charges (19 atoms, 6×6×6 k-mesh, spin-polarised): 1.7 min on 16 vCPUs (Intel Xeon)."]}}